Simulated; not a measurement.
{"material": "Zr3O", "space_group": "R32 (155)", "method": "Plane-wave PAW DFT in our DFT code, on a perfect, fully ordered crystal, which may really be disordered, or stable only at another pressure or temperature. The main method, r²SCAN, relaxed it at 0 K within its space group, and searched its primitive cell for a lower electronic or magnetic state. Its Fermi surface is in r²SCAN, PBEsol, LAK (the meta-GGA of Lebeda, Aschebrock and Kümmel), HSE06 and r²SCAN with spin–orbit coupling, all from that structure and any moments, with no further search. Spin–orbit coupling is left out unless it's named. The interpolated bands were cut into sheets at a row of energies, for a thermal mean at 295 K, and Chambers's formula was summed over the electrons' semiclassical orbits on them, without magnetic breakdown. Except in any section on phonons, the scattering isn't calculated. Every state is assumed to have either the same mean free path λ or the same relaxation time, whose size then cancels from the weak-field Hall coefficient. In r²SCAN, PBEsol, LAK, HSE06 and r²SCAN with spin–orbit coupling the sheets are the program's coarser ones, since the run with the usual ones failed. The Hall tensors for assumed scattering in r²SCAN, PBEsol, LAK, HSE06 and r²SCAN with spin–orbit coupling, at 295 K, and any bands' parts of them, come instead from further runs, in which our own code summed the weak-field limit of Chambers's formula over the sheets' triangles, with no orbits. Those sheets were cut at the usual accuracy. In r²SCAN that sum took a denser row of energies, since its terms change sharply with energy.", "definitions": "The Hall tensor R is that of E = (R B) × J, and is negative for electrons. Its mean is a third of its trace. The Hall density is 1/|eR|, from that mean, and counts the carriers only for a single round pocket. ρλ is the resistivity times an equal path, and its mean is that of the mean conductivity. The Hall mobility is the size of the mean R over the mean resistivity, so in an anisotropic metal it mixes directions. It's left out where the anisotropy is extreme, or puts it above the mobility for every choice of axes. The ballistic conductance is per area of the named plane. x lies along a, y in the plane of a and b, and z at right angles to both.", "tests": "Our tests, as shares of a Hall tensor's largest component (or of 0.5e-10 m³/C, if that is more), for assumed scattering: in the main method, finer meshes and sheets moved about 4,000 metals' tensors at 0 K by a median 0.3%, about one in 100 by over 10%, and the worst by 56%. Our own sum over the triangles stands in for the orbits where the usual sheets failed, where ρλ differs over tenfold between directions, or where the tensors at 0 and 295 K lie very far apart. In PBEsol, VASP with BoltzTraP2 repeated 131 cells of up to 8 atoms within a median 2.5% for equal paths and 5% for equal times, though a tenth were over about 20% off, and the worst 73%. The finer settings moved the mean transverse magnetoresistance at 100 T nm by a median 0.3% of itself and up to 20%, where it's over 0.001%. HSE06's k-mesh is twice as coarse as the others', and neither it nor the phonons' meshes were tested.", "lab_check": "Our Hall coefficients missed their lab check, which was fixed beforehand for equal paths. In 15 nonmagnetic compounds at room temperature, two of them silicides and none an aluminide, the main method's differed from the measured ones by a median 59%, with one sign wrong, and 5 of 14 elements' signs were wrong too. For equal times the compounds' differed by 57%, with no sign wrong. With the phonons' own scattering they differed by 39%, with no sign wrong, in the 14 that gave a value. Most of the measurements are of films or were read off figures, and three doubtful ones were left out. Other studies of three of our worst misses, which we looked for only afterwards, differ from those used by up to tenfold and lie nearer to ours, so these figures may overstate our errors up to twofold.", "series": ["The O–Zr system: Hall coefficients"], "doubts": ["Some of these results are doubtful; see the notes after them."], "with_the_phonons'_scattering": "Its phonons weren't calculated, so its stability is unchecked too.", "Hall_coefficient_at_295_K_for_assumed_scattering_1e-10_m3_C": {"r²SCAN": {"equal_mean_free_paths": {"field along a": -5.58, "field along c": 1.4, "mean": -3.26}, "equal_relaxation_times": {"field along a": -10.1, "field along c": 2.17, "mean": -6.02}}, "PBEsol": {"equal_mean_free_paths": {"field along a": -2.83, "field along c": 7.95, "mean": 0.761}, "equal_relaxation_times": {"field along a": -4.3, "field along c": 9.5, "mean": 0.302}}, "LAK": {"equal_mean_free_paths": {"field along a": -7.67, "field along c": -8.4, "mean": -7.91}, "equal_relaxation_times": {"field along a": -11.1, "field along c": -3.52, "mean": -8.6}}, "HSE06": {"equal_mean_free_paths": {"field along a": -9.14, "field along c": -5.99, "mean": -8.09}, "equal_relaxation_times": {"field along a": -12.0, "field along c": -2.0, "mean": -8.67}}, "r²SCAN with spin–orbit coupling": {"equal_mean_free_paths": {"field along a": -5.55, "field along c": 1.5, "mean": -3.2}, "equal_relaxation_times": {"field along a": -10.0, "field along c": 2.26, "mean": -5.91}}}, "its_mean_for_equal_paths": {"sign": "The methods disagree on its sign.", "range_across_methods_1e-10_m3_C": 8.85, "as_percent_of_their_mean_size": 190.0}, "from_that_mean": {"r²SCAN": {"sign": "as of electrons", "Hall_density_1e22_per_cm3": 1.92, "Hall_density_per_atom": 0.344, "Hall_mobility_for_each_nm_of_path_cm2_V_s": 0.774}, "LAK": {"sign": "as of electrons", "Hall_density_1e22_per_cm3": 0.789, "Hall_density_per_atom": 0.142, "Hall_mobility_for_each_nm_of_path_cm2_V_s": 1.75}, "HSE06": {"sign": "as of electrons", "Hall_density_1e22_per_cm3": 0.772, "Hall_density_per_atom": 0.139, "Hall_mobility_for_each_nm_of_path_cm2_V_s": 1.73}, "r²SCAN with spin–orbit coupling": {"sign": "as of electrons", "Hall_density_1e22_per_cm3": 1.95, "Hall_density_per_atom": 0.351, "Hall_mobility_for_each_nm_of_path_cm2_V_s": 0.756}}, "by_band_in_r²SCAN_for_equal_paths": {"about": "The bands near the Fermi level, upwards in energy, but for those with next to no part. Two that a screw axis sticks together on a face of the zone count as one.", "bands": [{"percent_of_the_conductivity": 0.1, "part_of_the_mean_Hall_coefficient_1e-10_m3_C": 0.069}, {"percent_of_the_conductivity": 2.8, "part_of_the_mean_Hall_coefficient_1e-10_m3_C": 2.52}, {"percent_of_the_conductivity": 7.2, "part_of_the_mean_Hall_coefficient_1e-10_m3_C": 4.16}, {"percent_of_the_conductivity": 33.9, "part_of_the_mean_Hall_coefficient_1e-10_m3_C": 12.7}, {"percent_of_the_conductivity": 55.9, "part_of_the_mean_Hall_coefficient_1e-10_m3_C": -22.6}, {"percent_of_the_conductivity": 0.1, "part_of_the_mean_Hall_coefficient_1e-10_m3_C": -0.046}]}, "magnetoresistance": {"about": "The rise of the resistivity in a field, in % and to no finer than 0.001, for equal paths. It depends only on the field times the path. A mean is over fields and currents along x, y and z. These values have no lab check.", "transverse_mean": {"r²SCAN": {"100 T nm": 4.3, "1000 T nm": 96.0}, "PBEsol": {"100 T nm": 3.8, "1000 T nm": 88.0}, "LAK": {"100 T nm": 4.5, "1000 T nm": 97.0}, "HSE06": {"100 T nm": 4.9, "1000 T nm": 110.0}, "r²SCAN with spin–orbit coupling": {"100 T nm": 4.3, "1000 T nm": 97.0}}, "longitudinal_mean": {"r²SCAN": {"100 T nm": 1.8, "1000 T nm": 28.0}, "PBEsol": {"100 T nm": 1.5, "1000 T nm": 23.0}, "LAK": {"100 T nm": 2.0, "1000 T nm": 33.0}, "HSE06": {"100 T nm": 2.3, "1000 T nm": 36.0}, "r²SCAN with spin–orbit coupling": {"100 T nm": 1.9, "1000 T nm": 28.0}}, "in_r²SCAN_at_100_T_nm": {"field along x": {"current along x": 2.5, "current along y": 6.0, "current along z": 4.3}, "field along y": {"current along x": 6.0, "current along y": 2.4, "current along z": 4.2}, "field along z": {"current along x": 2.6, "current along y": 2.5, "current along z": 0.69}}}, "Fermi_surface": {"r²SCAN": {"rho_lambda_1e-16_ohm_m2": {"along a": 58.6, "along c": 26.9, "mean": 42.1}, "mean_speed_1e5_m_s": 2.53, "ballistic_conductance_1e15_S_m2": {"(0001)": 0.232, "(10-10)": 0.14, "(11-20)": 0.14, "(10-11)": 0.144}}, "PBEsol": {"rho_lambda_1e-16_ohm_m2": {"along a": 50.8, "along c": 24.3, "mean": 37.2}, "mean_speed_1e5_m_s": 2.35, "ballistic_conductance_1e15_S_m2": {"(0001)": 0.262, "(10-10)": 0.163, "(11-20)": 0.162, "(10-11)": 0.166}}, "LAK": {"rho_lambda_1e-16_ohm_m2": {"along a": 62.3, "along c": 29.2, "mean": 45.2}, "mean_speed_1e5_m_s": 2.6, "ballistic_conductance_1e15_S_m2": {"(0001)": 0.213, "(10-10)": 0.131, "(11-20)": 0.131, "(10-11)": 0.135}}, "HSE06": {"rho_lambda_1e-16_ohm_m2": {"along a": 64.1, "along c": 30.2, "mean": 46.7}, "mean_speed_1e5_m_s": 3.09, "ballistic_conductance_1e15_S_m2": {"(0001)": 0.205, "(10-10)": 0.127, "(11-20)": 0.127, "(10-11)": 0.131}}, "r²SCAN with spin–orbit coupling": {"rho_lambda_1e-16_ohm_m2": {"along a": 59.0, "along c": 27.0, "mean": 42.3}, "mean_speed_1e5_m_s": 2.52, "ballistic_conductance_1e15_S_m2": {"(0001)": 0.231, "(10-10)": 0.139, "(11-20)": 0.139, "(10-11)": 0.143}}}, "at_0_K": {"Hall_coefficient_1e-10_m3_C": {"r²SCAN": {"equal_mean_free_paths": {"field along a": -5.16, "field along c": -21.1, "mean": -10.5}, "equal_relaxation_times": {"field along a": -14.2, "field along c": -12.1, "mean": -13.5}}, "LAK": {"equal_mean_free_paths": {"field along a": -10.8, "field along c": -46.8, "mean": -22.8}, "equal_relaxation_times": {"field along a": -17.0, "field along c": -23.8, "mean": -19.2}}, "HSE06": {"equal_mean_free_paths": {"field along a": -8.48, "field along c": -18.9, "mean": -11.9}, "equal_relaxation_times": {"field along a": -15.7, "field along c": -11.9, "mean": -14.5}}, "r²SCAN with spin–orbit coupling": {"equal_mean_free_paths": {"field along a": -6.05, "field along c": -24.1, "mean": -12.1}, "equal_relaxation_times": {"field along a": -14.2, "field along c": -12.2, "mean": -13.5}}}, "largest_change_of_a_component_with_finer_meshes_and_sheets_in_r²SCAN": {"equal_mean_free_paths": {"1e-10_m3_C": 0.033, "percent_of_the_largest_component": 0.2}, "equal_relaxation_times": {"1e-10_m3_C": 0.058, "percent_of_the_largest_component": 0.4}}}, "copper_calculated_likewise": {"Hall_coefficient_at_295_K_1e-10_m3_C": {"with_the_phonons'_scattering": {"r²SCAN": -0.399, "PBEsol": -0.389, "RPBE": -0.477}, "equal_mean_free_paths": {"r²SCAN": -0.357, "PBEsol": -0.358, "LAK": -0.35, "HSE06": -0.375}, "equal_relaxation_times": {"r²SCAN": -0.452, "PBEsol": -0.453, "LAK": -0.444, "HSE06": -0.472}}, "transverse_magnetoresistance_at_100_T_nm_percent": {"r²SCAN": 0.027, "PBEsol": 0.027, "LAK": 0.027, "HSE06": 0.028}}, "structure_in_r²SCAN": {"conventional_cell": {"lengths_A": [5.6537, 5.6537, 31.1614], "angles_deg": [90.0, 90.0, 120.0]}, "primitive_vectors_A": [[2.8268, 1.6321, 10.3871], [-2.8268, 1.6321, 10.3871], [0.0, -3.2641, 10.3871]], "fractional_sites": [["Zr", 0.3404, 0.6596, 0.0], ["Zr", 0.0, 0.3404, 0.6596], ["Zr", 0.6596, 0.0, 0.3404], ["Zr", 0.8425, 0.1575, 0.5], ["Zr", 0.5, 0.8425, 0.1575], ["Zr", 0.1575, 0.5, 0.8425], ["Zr", 0.0846, 0.7418, 0.4244], ["Zr", 0.4244, 0.0846, 0.7418], ["Zr", 0.7418, 0.4244, 0.0846], ["Zr", 0.5756, 0.2582, 0.9154], ["Zr", 0.2582, 0.9154, 0.5756], ["Zr", 0.9154, 0.5756, 0.2582], ["O", 0.2085, 0.2085, 0.2085], ["O", 0.7915, 0.7915, 0.7915], ["O", 0.3748, 0.3748, 0.3748], ["O", 0.6252, 0.6252, 0.6252]]}, "notes_on_the_results": {"doubts": ["In HSE06 the program warned of a possible lower state, with a gap or unpaired spins, though true metals can get that warning too. None was searched for.", "In r²SCAN its bands' parts of the mean Hall coefficient for equal paths nearly cancel, so unequal scattering could change even its sign.", "In r²SCAN its ρλ differs 2.2-fold between directions, so a polycrystal's Hall coefficient can lie far from this mean.", "In LAK and r²SCAN with spin–orbit coupling the Hall tensor's terms change sharply with energy, which our row of energies may not resolve, so at 295 K it may be 10% off or more."]}, "run_times": ["r²SCAN relaxation of the crystal, with a search for lower electronic states, in our DFT code (16 atoms): 1,468 s on 32 vCPUs (Intel Xeon).", "r²SCAN Fermi sheets at 295 K, with their orbits in a magnetic field, in our DFT code, in which at least one calculation stopped for want of memory: 261 s on 16 vCPUs (Intel Xeon).", "r²SCAN Fermi sheets at 295 K, with their orbits in a magnetic field, in our DFT code (16 atoms): 171 s on 16 vCPUs (AMD EPYC 9755).", "r²SCAN Fermi sheets at 0 K, with their orbits in a magnetic field, in our DFT code, 2 runs (16 atoms): 109 to 280 s each on 16 vCPUs (AMD EPYC 9755, Intel Xeon).", "PBEsol Fermi sheets at 295 K, with their orbits in a magnetic field, in our DFT code, in which at least one calculation stopped for want of memory: 252 s on 16 vCPUs (AMD EPYC 9755).", "PBEsol Fermi sheets at 295 K, with their orbits in a magnetic field, in our DFT code (16 atoms): 98 s on 16 vCPUs (AMD EPYC 9755).", "LAK Fermi sheets at 295 K, with their orbits in a magnetic field, in our DFT code, in which at least one calculation stopped for want of memory: 318 s on 16 vCPUs (AMD EPYC 9755).", "LAK Fermi sheets at 295 K, with their orbits in a magnetic field, in our DFT code (16 atoms): 186 s on 16 vCPUs (AMD EPYC 9755).", "LAK Fermi sheets at 0 K, with their orbits in a magnetic field, in our DFT code (16 atoms): 126 s on 16 vCPUs (AMD EPYC).", "HSE06 Fermi sheets at 295 K, with their orbits in a magnetic field, in our DFT code, in which at least one calculation stopped for want of memory: 743 s on 16 vCPUs (AMD EPYC).", "HSE06 Fermi sheets at 295 K, with their orbits in a magnetic field, in our DFT code (16 atoms): 245 s on 16 vCPUs (AMD EPYC).", "HSE06 Fermi sheets at 0 K, with their orbits in a magnetic field, in our DFT code (16 atoms): 2,973 s on 16 vCPUs (Intel Xeon).", "r²SCAN with spin–orbit coupling Fermi sheets at 295 K, with their orbits in a magnetic field, in our DFT code, in which at least one calculation stopped for want of memory: 823 s on 16 vCPUs (AMD EPYC).", "r²SCAN with spin–orbit coupling Fermi sheets at 295 K, with their orbits in a magnetic field, in our DFT code (16 atoms): 416 s on 16 vCPUs (AMD EPYC).", "r²SCAN with spin–orbit coupling Fermi sheets at 0 K, with their orbits in a magnetic field, in our DFT code (16 atoms): 631 s on 16 vCPUs (AMD EPYC 9755).", "r²SCAN Fermi sheets at 295 K, for the sum over their triangles, in our DFT code, 2 runs (16 atoms): 423 to 577 s each on 16 vCPUs (AMD EPYC).", "PBEsol Fermi sheets at 295 K, for the sum over their triangles, in our DFT code (16 atoms): 312 s on 16 vCPUs (AMD EPYC).", "LAK Fermi sheets at 295 K, for the sum over their triangles, in our DFT code (16 atoms): 440 s on 16 vCPUs (AMD EPYC).", "HSE06 Fermi sheets at 295 K, for the sum over their triangles, in our DFT code (16 atoms): 3,145 s on 16 vCPUs (AMD EPYC).", "r²SCAN with spin–orbit coupling Fermi sheets at 295 K, for the sum over their triangles, in our DFT code, in which at least one calculation stopped for want of memory: 802 s on 16 vCPUs (Intel Xeon).", "r²SCAN with spin–orbit coupling Fermi sheets at 295 K, for the sum over their triangles, in our DFT code (16 atoms): 3,624 s on 32 vCPUs (Intel Xeon)."]}